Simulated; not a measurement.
{"formula": "MnOF", "space_group": "C2/m", "property": "relaxed structure and formation energy", "method": {"name": "r²SCAN+U (U = 1.7 eV on Mn)", "program": "dft", "known_error": "On oxides and halides with a U in our tests, it missed measured formation enthalpies by 0.03 eV per atom and volumes by 1% on average. Its competing phases and elements may have used any of our builds. Put on one zero, their energies agreed within 0.13 meV per atom in nine of ten, but about one magnetic run in fifty ended in another state."}, "notes": ["A learned potential took the relaxation's first steps, and DFT finished it. No distortion of lower symmetry was looked for, except any that an order of spins or orbitals brings, so the crystal may be unstable against one.", "The hull is built from a list of measured and predicted phases of these elements, in the same method. Most of those were relaxed by a learned potential and then loosely by DFT, which in a few left the potential's cell as it was.", "The energies of the metals with a U, and of O₂, F₂ and Cl₂, each have a shift that is fitted to measured formation enthalpies.", "In our tests on fluorides of Cr and Co, the method favoured the metal's higher valence by about 0.2 eV per metal atom, which bears on the energy above the hull.", "A label such as Mn1 counts that element's sites, in the structure's order.", "The formation energy is relative to Mn's fitted energy, O₂'s fitted energy and F₂'s fitted energy.", "Its gap is called direct or indirect in the zone of the magnetic cell, which is twice as large as the crystal's primitive cell and folds its bands.", "In our tests on oxides, the gap in r²SCAN with a U missed measured ones by 0.5 eV on average, and was about as often too wide as too narrow.", "r²SCAN+U can choose the wrong magnetic order, or give one to a crystal that really has none.", "With a U, an order of the d orbitals can distort a crystal far more than it really does."], "caution": "Some of these results are doubtful; see the notes after them.", "values": {"formation_energy_eV_per_atom": -2.384, "energy_above_hull_meV_per_atom": 11, "band_gap_eV": 1.51, "gap_is_direct": false, "least_direct_gap_eV": 1.78, "density_g_per_cm3": 4.46, "volume_Å3_per_atom": 11.15, "magnetic_order": "antiferromagnetic", "kind_of_order_is_decided_in_this_method": false, "net_moment_μB_per_formula_unit": 0.0, "dimensions_of_bonding": 3, "is_polar": false, "nearest_neighbours_Å": {"Mn–O": 1.86, "Mn–F": 1.94}, "neighbours": {"Mn1": "2 O at 1.86 Å and 4 F (2 at 1.94 and 2 at 2.12 Å) [MnO₂F₄ octahedron, uneven bonds, angles 85 to 95°]", "Mn2": "4 O at 1.92 Å and 2 F at 2.27 Å [MnO₄F₂ octahedron, uneven bonds, angles 78 to 102°]", "O": "3 Mn (1 at 1.86 and 2 at 1.92 Å)", "F": "3 Mn (1 at 1.94, 1 at 2.12 and 1 at 2.27 Å)"}, "shortest_distances_of_other_pairs_Å": {"Mn–Mn": 2.98}, "lowest_mixture_of_other_formulas": [{"formula": "MnF2", "space_group": "P4_2/mnm", "share_of_atoms": 0.5, "formation_energy_eV_per_atom": -2.953, "structure_is_from": "the Materials Project"}, {"formula": "MnO2", "space_group": "P4_2/mnm", "share_of_atoms": 0.5, "formation_energy_eV_per_atom": -1.836, "structure_is_from": "the Materials Project"}], "energy_above_that_mixture_meV_per_atom": 11}, "structure": {"cell": {"a": 7.291, "b": 6.154, "c": 2.985, "beta": 92.3}, "sites": [["Mn", "2a", 0, 0, 0], ["Mn", "2d", 0, 0.5, 0.5], ["O", "4g", 0, 0.3028, 0], ["F", "4i", 0.1884, 0, 0.4759]], "relaxed_in": "r²SCAN+U (U = 1.7 eV on Mn)", "before_relaxation": {"source": "a calculated one from the Materials Project", "space_group": "Cmmm", "cell": {"a": 6.23, "b": 7.37, "c": 3.04}, "sites": [["Mn", "2a", 0, 0, 0], ["Mn", "2c", 0.5, 0, 0.5], ["O", "4g", 0.3033, 0, 0], ["F", "4j", 0, 0.1865, 0.5]]}}, "notes_on_the_results": {"notes": ["The crystal's relaxation began in space group Cmmm with 6 atoms in the primitive cell, and didn't keep that symmetry.", "Through its 2 O and 4 F, Mn1 shares edges with 2 Mn, and corners with 8 Mn (Mn–O/F–Mn 129 to 135°). Through its 4 O and 2 F, Mn2 shares edges with 2 Mn, and corners with 8 Mn (Mn–O/F–Mn 129 to 135°).", "Another structure of this formula, one from the Materials Project in space group Cmmm, lies 3 meV per atom above the crystal, which counts as a tie, and has nearly the same volume.", "The magnetic order is undecided, since the lowest states are too close to rank with confidence.", "In rougher runs, whose k-points may differ, another magnetic order lies only 1.2 meV per Mn above the one that is given, and has a gap in r²SCAN+U that is about 0.3 eV wider.", "Occupations of the d shells' natural orbitals, out of 1 for each spin, with U = 1.7 eV on Mn: Mn1, majority 1.00, 0.99 × 3, 0.42 and minority 0.24, 0.11 × 2, 0.07, 0.04; Mn2, majority 1.00, 0.99 × 2, 0.97, 0.45 and minority 0.25, 0.10, 0.09, 0.07 × 2.", "The electrons with a U may settle in several states, and this is the lowest that a search found in this cell. The orbitals with a U have less symmetry than the starting structure, and the atoms were free to follow."]}, "run_times": {"relaxation_and_ground_state": ["r²SCAN+U single point, 20 runs (spin-polarised): from 8 s (6 atoms, 128 k-points) to 31 s (24 atoms, 64 k-points, light settings) on 4 vCPUs (AMD EPYC), summing to 4.9 min.", "r²SCAN+U single point, 6 runs (spin-polarised): from 7 s (12 atoms, 128 k-points, light settings) to 13 s (12 atoms, 288 k-points) on 16 vCPUs (AMD EPYC), summing to 56 s.", "r²SCAN+U search for the lowest filling of the orbitals, 3 runs (spin-polarised, light settings): from 7 s to 13 s (both of those: 6 atoms, 45 k-points) on 4 vCPUs (AMD EPYC), summing to 29 s.", "r²SCAN+U relaxation, 2 runs (spin-polarised): 19 s (6 atoms, 252 k-points, 6 steps) and 27 s (12 atoms, 4×4×4 k-mesh, 7 steps) on 4 vCPUs (AMD EPYC).", "r²SCAN+U relaxation, 3 runs (spin-polarised): from 9 s (12 atoms, 64 k-points, 8 steps) to 24 s (6 atoms, 270 k-points, 12 steps) on 16 vCPUs (AMD EPYC), summing to 48 s.", "r²SCAN+U single point with band energies, 3 runs (12 atoms, 288 k-points, spin-polarised): from 8 s (bands at 15 k-points) to 27 s (bands at 245 k-points) on 16 vCPUs (AMD EPYC), summing to 49 s.", "Together these used 65 vCPU-minutes."]}}